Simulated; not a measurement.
{"formula": "NaLi2CrCl6", "space_group": "C2/c", "property": "effective masses", "method": {"name": "r²SCAN+U without spin–orbit coupling or phonons, as the bare bands' conductivity masses, averaged over each edge's carriers at 300 K", "program": "The DFT code and BoltzTraP2 26.3.1"}, "notes": ["A carrier's mass is the harmonic mean over directions.", "The distance to the next band is the least at one k-point, among the states within 0.1 eV of the edge.", "The moments are held in their order, which a real crystal may have lost at 300 K. Another order, even of nearly the same energy, can halve or double a heavy mass.", "Values are capped at 50 mₑ. A heavier mass is only rough, and the interpolation's noise can make it far too light.", "These masses can depend strongly on the U, and with the same U two codes differed by a quarter in one of our tests. Real carriers in such a crystal may hop as small polarons, which are left out.", "Coordinates of k are in the reciprocal axes of the conventional cell.", "The remaining notes are on the crystal's structure and ground state.", "In our tests on five chlorides and bromides, the gap in r²SCAN with a U was up to 1.5 eV too narrow.", "r²SCAN+U can choose the wrong magnetic order, or give one to a crystal that really has none."], "caution": "Some of these results are doubtful; see the notes after them.", "structure": {"cell": {"a": 11.766, "b": 11.293, "c": 6.664, "beta": 97.67}, "sites": [["Na", "4e", 0, 0.0849, 0.25], ["Li", "8f", 0.1715, 0.4068, 0.3025], ["Cr", "4e", 0, 0.7377, 0.25], ["Cl", "8f", 0.1104, 0.2565, 0.0706], ["Cl", "8f", 0.1197, 0.1097, 0.6384], ["Cl", "8f", 0.1231, 0.4079, 0.6403]], "relaxed_in": "r²SCAN+U (U = 1 eV on Cr)", "starting_structure": "a calculated one from the Alexandria database"}, "values": {"electron_mass_mₑ": 12, "electron_masses_by_direction_mₑ": {"along a": 7.7, "along b": 9.0, "normal to the ab plane": "over 50"}, "electron_density_of_states_mass_mₑ": 11, "effective_density_of_conduction_states_at_300_K_per_cm3": 8.7e+20, "conduction_bottom_at": "Γ", "distance_to_the_next_conduction_band_of_its_spin_eV": 0.14, "hole_mass_mₑ": 5.2, "hole_masses_by_direction_mₑ": {"at 15° from c": 2.3, "at 15° from the normal to the bc plane": 7.2, "along b": "over 50"}, "hole_density_of_states_mass_mₑ": 8.2, "effective_density_of_valence_states_at_300_K_per_cm3": 5.9e+20, "valence_top_at": "near k = (0.67, 0, −0.47)", "distance_to_the_next_valence_band_of_its_spin_eV": 0.19}, "ground_state": {"method": "r²SCAN+U", "program": "dft", "energy_above_hull_meV_per_atom": 32, "magnetic_order": "antiferromagnetic", "kind_of_order_is_decided_in_this_method": false}, "notes_on_the_results": {"notes": ["Electrons, whose edge lies at Γ: 7.68 mₑ along a, 8.97 along b and 800 normal to the ab plane, with a harmonic mean of 12.4. Their density-of-states mass, with all bands and valleys, is 10.6 mₑ. At the edge's own wavevector, the next band of its spin lies 0.21 eV higher. Among the states within 0.1 eV of the edge, that vertical distance falls to about 0.14 eV.", "Holes, whose edge lies at a point near k = (0.67, 0, −0.47): 2.31 mₑ at 15° from c, 7.22 at 15° from the normal to the bc plane and 150 along b, with a harmonic mean of 5.19. Their density-of-states mass, with all bands and valleys, is 8.24 mₑ. At the edge's own wavevector, the next band of its spin lies 0.36 eV lower. Among the states within 0.1 eV of the edge, that vertical distance falls to about 0.19 eV.", "The remaining notes are on the crystal's structure and ground state.", "The magnetic order is undecided, since the lowest states are too close to rank with confidence.", "The gap depends on the order: in r²SCAN+U and on the same k-points, another state, with a net moment of 3.0 μB per formula unit, has a gap that is 0.26 eV narrower."], "on_the_method": {"known_error": "We have no test on magnets or on bands as narrow as its electrons' and holes', whose masses depend strongly on the functional and the U, and whose real carriers often hop as small polarons."}}, "run_times": {"this_property": ["r²SCAN+U single point with band energies, 6 runs (20 atoms, 96 k-points, spin-polarised): from 32 s (bands at 1 k-point) to 2.9 min (bands at 320 k-points) on 16 vCPUs (Intel Xeon), summing to 11 min.", "BoltzTraP2, band interpolation and Boltzmann transport (20 atoms, 12 bands, 545 irreducible k-points): 5 s on 4 vCPUs (Intel Xeon).", "Together these used 3.0 vCPU-hours."]}}